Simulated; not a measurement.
{"material": "amorphous Sn₅₃Zn₄₀Ge₇ oxide", "family": "amorphous oxide semiconductors", "design": {"base": "Sn", "second": "Zn", "second_percent": 40, "third": "Ge", "third_percent": 7, "fourth": null, "fourth_percent": 0}, "nominal_atomic_percent": {"Ge": 2.69, "O": 61.54, "Sn": 20.38, "Zn": 15.38}, "method": "One cell of this glass, which learned potentials quenched from the melt and DFT then relaxed. One cell's values scatter about the glass's. Springs kept the hot anions from pairing. So fast a quench leaves more disorder than a real glass has, and the composition may really crystallise or unmix. VASP then calculated the cells in r²SCAN+rVV10 at one k-point, without spin. A cell counts as relaxed if no force is over 0.15 eV/Å. A learned potential proposes how the ions follow a strain or a field, and directions in which it slides are pinned. That can leave one cell's modulus a fifth too high. The moduli are Voigt's averages, an upper bound. Neighbours are counted within 1.32 times the cation's usual distance to its three nearest anions, and their means are over the cations. The mean bond length averages each kind of bond's median. The formation energy is from the elements' crystals and molecules, whose runs had their own cutoff and k-meshes, with no correction. The electrons' responses are plain r²SCAN's. The spectrum is of independent electrons on a finer mesh, with the empty bands raised by HSE06's shift. Tauc's line is fitted where α is 30,000 to 200,000 per cm, and no gap is given where it ends well below the cells' lowest transitions. The index is at 633 nm, from ε∞ in a finite field, with that spectrum's dispersion.", "check_against_measurements": {"summary": "Against measurements on dense films and bulk glasses of oxides and oxynitrides, this method's mean error, and its root-mean-square error in a change, were: density 1% low and 5% (45 cases); Young's modulus 18% low and 21% (29 cases); index 1% high and 3% (34 cases); dielectric constant κ 3% low and 37% (76 cases); Tauc gap 13% low and 23% (31 cases, and 1 with no value). Over amorphous materials of all sorts, they were 1% high and 2% for 50 bond lengths, and 1% high and 13% for 53 coordination numbers. No formation energy or thermal conductivity was compared.", "properties": {"density": {"bar": "met", "least_change_taken_as_resolved": "12%"}, "Young's modulus": {"bar": "missed, with an error in a change of 21% (23% among films), against a bar of 11% and 64% for predicting no change", "least_change_taken_as_resolved": "26%"}, "refractive index": {"bar": "missed, with an error in a change of 4.1% among films, against a bar of 3.5% and 19% for predicting no change", "least_change_taken_as_resolved": "7%"}, "dielectric constant κ": {"bar": "missed, with an error in a change of 37% (45% among films), against a bar of 15% and 90% for predicting no change", "least_change_taken_as_resolved": "57%"}, "mean bond length": {"bar": "missed, with an error in a change of 2.7% among films, against a bar of 2% and 22% for predicting no change", "least_change_taken_as_resolved": "4%"}, "mean coordination number": {"bar": "missed, with an error in a change of 13% (15% among films), against a bar of 10% and 69% for predicting no change", "least_change_taken_as_resolved": "17%"}}}, "atoms_in_the_cell": {"Ge": 2, "O": 62, "Sn": 21, "Zn": 16}, "density_g_per_cm3": 6.076, "youngs_modulus_gpa": 103.772, "mean_coordination": 5.077, "mean_bond_length_angstrom": 2.029, "formation_energy_ev_per_atom": -1.679, "bulk_modulus_gpa": 88.8, "shear_modulus_gpa": 39.752, "failures": [], "structure_from_the_learned_potential": {"cubic_cell_side_angstrom": 10.872, "positions_angstrom": {"Ge": [[2.923, 1.891, 1.083], [9.696, 7.943, 6.344]], "O": [[10.263, 1.207, 5.445], [5.941, 1.807, 8.862], [6.885, 8.39, 2.03], [1.057, 5.848, 7.946], [7.941, 5.819, 4.178], [5.187, 9.598, 8.93], [3.483, 7.283, 8.098], [8.73, 7.177, 0.057], [10.476, 1.773, 10.742], [8.96, 4.855, 9.562], [4.093, 5.991, 2.613], [0.059, 0.541, 7.953], [7.213, 5.805, 1.591], [5.184, 1.755, 6.173], [0.056, 7.075, 5.46], [1.285, 5.271, 3.806], [8.126, 9.945, 9.308], [3.671, 3.641, 7.893], [6.306, 3.826, 10.637], [9.74, 9.542, 5.615], [8.318, 6.905, 6.729], [4.604, 1.945, 0.432], [7.068, 9.922, 4.513], [4.236, 9.724, 6.231], [6.091, 3.677, 2.689], [0.409, 7.686, 10.28], [2.592, 8.29, 4.329], [0.229, 2.323, 2.862], [3.658, 5.083, 10.091], [8.859, 0.111, 2.905], [1.214, 9.921, 2.57], [4.381, 7.463, 0.384], [3.498, 2.953, 4.561], [4.62, 9.477, 2.818], [10.033, 4.423, 6.308], [2.2, 0.491, 5.172], [2.888, 5.926, 5.77], [7.12, 4.383, 7.177], [10.142, 7.688, 2.588], [1.433, 3.177, 6.026], [9.798, 4.962, 2.067], [2.649, 3.486, 1.903], [1.82, 8.918, 6.916], [0.527, 3.145, 8.628], [1.978, 7.592, 1.592], [10.226, 8.291, 8.039], [6.454, 6.586, 9.112], [2.346, 9.229, 9.61], [1.125, 5.238, 0.613], [3.097, 1.043, 2.647], [2.692, 1.006, 8.029], [7.542, 2.317, 5.072], [8.329, 2.744, 1.613], [5.901, 1.203, 3.015], [7.528, 0.251, 6.818], [2.062, 0.449, 0.262], [6.824, 0.314, 0.736], [2.539, 2.713, 10.266], [5.399, 4.584, 5.06], [5.577, 7.462, 5.928], [8.812, 2.292, 8.028], [10.391, 9.87, 0.466]], "Sn": [[0.728, 4.118, 2.247], [4.585, 3.233, 9.643], [1.208, 1.362, 9.483], [8.007, 4.398, 2.769], [0.971, 5.307, 5.905], [3.046, 5.95, 0.933], [3.218, 2.233, 6.51], [6.716, 5.844, 5.803], [9.464, 8.696, 9.968], [3.528, 7.825, 6.059], [6.415, 2.244, 1.247], [6.94, 2.308, 7.154], [6.521, 10.231, 2.576], [5.551, 2.671, 4.365], [1.504, 9.294, 0.595], [1.409, 7.761, 8.498], [8.517, 0.379, 4.946], [10.534, 2.548, 6.88], [2.929, 10.145, 3.648], [4.893, 7.709, 9.404], [7.399, 5.618, 10.525]], "Zn": [[6.103, 9.706, 6.171], [8.27, 7.249, 2.611], [8.885, 5.183, 7.686], [10.125, 9.596, 2.521], [1.058, 7.361, 3.47], [6.394, 10.839, 9.746], [9.022, 0.251, 8.162], [2.055, 4.484, 8.946], [1.797, 1.982, 3.921], [5.108, 7.597, 2.266], [0.725, 10.447, 6.24], [9.805, 1.399, 1.66], [3.466, 10.127, 8.044], [10.491, 6.535, 0.893], [9.661, 3.169, 9.84], [3.623, 5.0, 4.187]]}}, "structure_relaxed_by_dft": {"cubic_cell_side_angstrom": 10.852, "positions_angstrom": {"Ge": [[2.924, 1.888, 1.097], [9.676, 7.936, 6.322]], "O": [[10.236, 1.214, 5.43], [5.917, 1.793, 8.84], [6.876, 8.366, 2.03], [1.028, 5.84, 7.926], [7.925, 5.804, 4.185], [5.182, 9.566, 8.867], [3.459, 7.251, 8.083], [8.689, 7.181, 0.061], [10.469, 1.768, 10.725], [8.956, 4.859, 9.562], [4.098, 5.97, 2.604], [0.07, 0.525, 7.942], [7.199, 5.779, 1.597], [5.182, 1.741, 6.158], [0.061, 7.057, 5.45], [1.279, 5.255, 3.793], [8.105, 9.927, 9.298], [3.671, 3.646, 7.867], [6.306, 3.82, 10.596], [9.727, 9.522, 5.56], [8.3, 6.898, 6.727], [4.6, 1.951, 0.435], [7.048, 9.895, 4.507], [4.214, 9.72, 6.166], [6.07, 3.67, 2.674], [0.402, 7.669, 10.261], [2.598, 8.257, 4.31], [0.213, 2.324, 2.861], [3.667, 5.086, 10.07], [8.838, 0.11, 2.898], [1.22, 9.91, 2.589], [4.373, 7.461, 0.377], [3.492, 2.951, 4.553], [4.603, 9.468, 2.786], [10.005, 4.409, 6.279], [2.197, 0.507, 5.189], [2.881, 5.904, 5.762], [7.11, 4.371, 7.183], [10.127, 7.669, 2.587], [1.43, 3.169, 6.013], [9.776, 4.953, 2.067], [2.649, 3.491, 1.911], [1.815, 8.896, 6.894], [0.527, 3.141, 8.612], [1.976, 7.576, 1.585], [10.204, 8.31, 8.014], [6.439, 6.56, 9.073], [2.327, 9.217, 9.591], [1.124, 5.224, 0.587], [3.095, 1.046, 2.664], [2.702, 1.015, 8.028], [7.539, 2.324, 5.049], [8.324, 2.738, 1.6], [5.9, 1.198, 3.008], [7.519, 0.249, 6.807], [2.072, 0.447, 0.27], [6.81, 0.307, 0.727], [2.537, 2.719, 10.253], [5.395, 4.575, 5.054], [5.57, 7.46, 5.946], [8.796, 2.29, 8.023], [10.378, 9.862, 0.475]], "Sn": [[0.722, 4.11, 2.229], [4.574, 3.23, 9.618], [1.215, 1.363, 9.469], [7.99, 4.378, 2.781], [0.968, 5.285, 5.887], [3.042, 5.939, 0.932], [3.218, 2.227, 6.495], [6.7, 5.835, 5.813], [9.451, 8.687, 9.957], [3.519, 7.804, 6.046], [6.413, 2.239, 1.235], [6.929, 2.305, 7.142], [6.514, 10.207, 2.569], [5.538, 2.663, 4.35], [1.51, 9.286, 0.612], [1.394, 7.749, 8.48], [8.493, 0.379, 4.932], [10.512, 2.543, 6.871], [2.941, 10.13, 3.679], [4.88, 7.683, 9.372], [7.381, 5.613, 10.507]], "Zn": [[6.093, 9.676, 6.177], [8.258, 7.226, 2.62], [8.891, 5.18, 7.681], [10.115, 9.573, 2.551], [1.052, 7.339, 3.474], [6.365, 10.817, 9.716], [9.011, 0.245, 8.153], [2.037, 4.49, 8.948], [1.775, 1.983, 3.921], [5.095, 7.586, 2.265], [0.714, 10.427, 6.22], [9.797, 1.369, 1.646], [3.448, 10.108, 8.004], [10.459, 6.515, 0.885], [9.635, 3.165, 9.835], [3.612, 4.99, 4.176]]}}, "run_times": ["melt and quench on the learned potential PET-MAD-S 1.6 (with VASP's single points, to correct its pressure), 6 runs (99 to 101 atoms): 2,198 to 6,067 s each on 16 vCPUs (AMD EPYC, Intel Xeon).", "r²SCAN+rVV10 relaxation in VASP, 6 runs (99 to 101 atoms): 847 to 3,030 s each on 16 vCPUs (AMD EPYC, Intel Xeon).", "r²SCAN response to a field in VASP, 4 runs (99 to 101 atoms): 2,104 to 5,406 s each on 16 vCPUs (AMD EPYC, Intel Xeon).", "r²SCAN+rVV10 force constants in VASP, 4 runs (99 to 101 atoms): 2,022 to 3,221 s each on 16 vCPUs (AMD EPYC).", "r²SCAN+rVV10 elastic constants in VASP, 6 runs (99 to 101 atoms): 2,610 to 4,717 s each on 16 vCPUs (AMD EPYC, Intel Xeon).", "HSE06 levels in VASP, 4 runs (99 to 101 atoms): 192 to 476 s each on 16 vCPUs (AMD EPYC, Intel Xeon).", "r²SCAN optical spectrum in VASP, 4 runs (99 to 101 atoms): 1,139 to 2,498 s each on 16 vCPUs (AMD EPYC, Intel Xeon).", "r²SCAN response to a field in VASP (again, by damped steps, as the Born charges had missed their sum rule) (101 atoms): 7,237 s on 16 vCPUs (AMD EPYC)."]}